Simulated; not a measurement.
{"formula": "RaCoO2Cl", "space_group": "Cmcm", "property": "effective masses", "method": {"name": "r²SCAN+U without spin–orbit coupling or phonons, as the bare bands' conductivity masses, averaged over each edge's carriers at 300 K", "program": "The DFT code and BoltzTraP2 26.3.1"}, "notes": ["A carrier's mass is the harmonic mean over directions.", "The distance to the next band is the least at one k-point, among the states within 0.1 eV of the edge.", "The moments are held in their order, which a real crystal may have lost at 300 K. Another order, even of nearly the same energy, can halve or double a heavy mass.", "Values are capped at 50 mₑ. A heavier mass is only rough, and the interpolation's noise can make it far too light.", "These masses can depend strongly on the U, and with the same U two codes differed by a quarter in one of our tests. Real carriers in such a crystal may hop as small polarons, which are left out.", "Coordinates of k are in the reciprocal axes of the conventional cell.", "The remaining notes are on the crystal's structure and ground state.", "Nearly all the compounds of Ra from which the hull is built are copies of like elements' compounds, so a missing competing phase is likelier than usual.", "In our tests on oxides, the gap in r²SCAN with a U missed measured ones by 0.5 eV on average, and was about as often too wide as too narrow.", "r²SCAN+U can choose the wrong magnetic order, or give one to a crystal that really has none."], "caution": "Some of these results are doubtful; see the notes after them.", "structure": {"cell": {"a": 5.878, "b": 13.921, "c": 5.408}, "sites": [["Ra", "4c", 0, 0.1283, 0.25], ["Co", "4c", 0, 0.4927, 0.25], ["O", "8e", 0.2906, 0, 0], ["Cl", "4c", 0, 0.7417, 0.25]], "relaxed_in": "r²SCAN+U (U = 2.3 eV on Co)", "starting_structure": "a guess, made by putting other elements into another crystal's structure, with its cell estimated from like compounds, by learned potentials and a fit to DFT's volumes"}, "values": {"electron_mass_mₑ": 2.0, "electron_masses_by_direction_mₑ": {"along c": 0.81, "along a": 3.7, "along b": "over 50"}, "electron_density_of_states_mass_mₑ": 4.7, "effective_density_of_conduction_states_at_300_K_per_cm3": 2.6e+20, "conduction_bottom_at": "zone-boundary point k = (0.5, 0.5, 0.5)", "distance_to_the_next_conduction_band_of_its_spin_eV": 0.44, "hole_mass_mₑ": 6.1, "hole_masses_by_direction_mₑ": {"along c": 2.4, "along a": 13, "along b": "over 50"}, "hole_density_of_states_mass_mₑ": 10, "effective_density_of_valence_states_at_300_K_per_cm3": 8.1e+20, "valence_top_at": "zone-boundary point k = (0.5, 0.5, 0.5)", "distance_to_the_next_valence_band_of_its_spin_eV": 0.68}, "ground_state": {"method": "r²SCAN+U", "program": "dft", "energy_above_hull_meV_per_atom": 12, "magnetic_order": "antiferromagnetic"}, "notes_on_the_results": {"notes": ["Electrons, whose edge lies at the zone-boundary point k = (0.5, 0.5, 0.5): 0.81 mₑ along c, 3.67 along a and 530 along b, with a harmonic mean of 2.00. Their density-of-states mass, with all bands and valleys, is 4.75 mₑ. At the edge's own wavevector, the next band of its spin lies 0.53 eV higher. Among the states within 0.1 eV of the edge, that vertical distance falls to about 0.44 eV.", "Holes, whose edge lies at the zone-boundary point k = (0.5, 0.5, 0.5): 2.42 mₑ along c, 12.7 along a and over 1500 along b, with a harmonic mean of 6.09. Their density-of-states mass, with all bands and valleys, is 10.2 mₑ. At the edge's own wavevector, the next band of its spin lies 0.74 eV lower. Among the states within 0.1 eV of the edge, that vertical distance falls to about 0.68 eV.", "The gap of these bands, 2.19 eV, is well under HSE06's, 3.71, but HSE06 can overstate the gaps of such compounds, so either may be the nearer.", "The remaining notes are on the crystal's structure and ground state.", "Two compounds that might be among its lowest competing phases, Ra₅Co₅O₁₃Cl (structure by analogy, space group P6_3/mmc, with 48 atoms in its primitive cell) and Ra₂Co₄O₇Cl (structure by analogy, space group R-3m, with 28 atoms in its primitive cell), went uncalculated, so the energy above the hull may be too low."], "on_the_method": {"known_error": "We have no test on magnets or on bands as narrow as its holes', whose masses depend strongly on the functional and the U, and whose real carriers often hop as small polarons."}}, "run_times": {"this_property": ["r²SCAN+U single point with band energies, 5 runs (10 atoms, 200 k-points, spin-polarised): from 46 s (bands at 320 k-points) to 99 s (bands at 196 k-points) on 16 vCPUs, summing to 5.4 min.", "r²SCAN+U single point with band energies (10 atoms, 200 k-points, bands at 2 k-points, spin-polarised): 50 s on 4 vCPUs (AMD EPYC).", "BoltzTraP2, band interpolation and Boltzmann transport (10 atoms, 4 bands, 462 irreducible k-points): 4 s on 4 vCPUs (Intel Xeon).", "Together these used 90 vCPU-minutes."]}}